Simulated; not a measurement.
{"formula": "PtGeSeS2", "space_group": "C2/m", "property": "surface energy and band edges", "of": {"face": "(2 0 -1)", "termination": "Se, with Pt at 0.88 Å beneath it as cut"}, "method": {"name": "r²SCAN+rVV10 on a slab, with HSE06 for the band edges that are marked so", "program": "dft", "known_error": "In our tests on ten faces, ionisation energies were on average 0.4 eV off in HSE06 and 0.8 in r²SCAN, and up to 1.1 and 1.7 too low (MgO), and seven faces' affinities 0.3 and 0.4 eV off on average, and up to 0.9 and 1.2; the surface energy is untested."}, "notes": ["Layers, chains or molecules can stay where the learned potential left them, with forces under the limit, so the outer atoms' moves are unsure.", "The cut breaks no bond between nearest neighbours.", "The slab is bare and stoichiometric. A learned potential (PET-OMat) chose its cut and starting positions, from which r²SCAN+rVV10 relaxed it, with its middle held. A reconstruction may have been missed.", "The values leave out spin–orbit coupling.", "The remaining notes are on the crystal's structure and ground state.", "The gap in r²SCAN+rVV10 is typically 20 to 30% too narrow, by our tests."], "structure": {"cell": {"a": 14.471, "b": 3.525, "c": 9.417, "beta": 109.75}, "sites": [["Pt", "4i", 0.1224, 0, 0.4894], ["Ge", "4i", 0.4201, 0, 0.1913], ["Se", "4i", 0.4051, 0, 0.6986], ["S", "4i", 0.1271, 0, 0.9644], ["S", "4i", 0.3278, 0, 0.3407]], "relaxed_in": "r²SCAN+rVV10", "starting_structure": "a calculated one from the Open Quantum Materials Database", "slab": {"atoms": 30, "thickness_A": 19.7, "surface_cell": {"a": 3.52, "b": 9.9, "gamma": 79.7}}}, "values": {"surface_energy_J_per_m2": 0.19, "ionisation_energy_eV": 5.64, "electron_affinity_eV": 4.51, "ionisation_energy_hse06_eV": 6.06, "electron_affinity_hse06_eV": 4.27, "gap_at_face_eV": 1.14, "tensile_surface_stress_averaged_over_directions_N_per_m": 0.0, "outer_atoms_move_out_from_slab_middle_A": {"Se": -0.02}}, "ground_state": {"method": "r²SCAN+rVV10", "program": "dft", "energy_above_hull_meV_per_atom": 78, "magnetic_order": "none"}, "run_times": {"this_property": ["The learned potential PET-OMat, first guess at the structure, which DFT may not use (10 atoms): 10 s on 4 vCPUs (AMD EPYC).", "The learned potential PET-OMat, screening and relaxations of candidate slabs, 3 runs (at most 128 atoms): from 32 s (1 face) to 5.4 min (15 faces) on 16 vCPUs, summing to 6.8 min.", "r²SCAN+rVV10 relaxation in a fixed cell, 6 runs (cell with vacuum): from 11 s (20 atoms, 15 k-points, 5 steps) to 28 s (30 atoms, 15 k-points, 6 steps) on 16 vCPUs, summing to 1.8 min.", "r²SCAN+rVV10 single point, 9 runs: from 13 s (10 atoms, 72 k-points) to 42 s (20 atoms, 18 k-points, cell with vacuum) on 4 vCPUs, summing to 3.3 min.", "r²SCAN+rVV10 single point, 3 runs (30 atoms, 18 k-points, cell with vacuum): 11 to 17 s each on 16 vCPUs (AMD EPYC), summing to 43 s.", "r²SCAN+rVV10 single point with band energies, 3 runs (30 atoms, 18 k-points, cell with vacuum): from 29 s (bands at 23 k-points) to 35 s (bands at 38 k-points) on 16 vCPUs (AMD EPYC), summing to 99 s.", "r²SCAN+rVV10 single point with band energies, 2 runs (10 atoms, bands at 1 k-point): 7 s (36 k-points) and 9 s (60 k-points) on 4 vCPUs.", "HSE06 single point with band energies (10 atoms, 60 k-points, bands at 3 k-points): 23 s on 16 vCPUs (AMD EPYC).", "HSE06 single point, 3 runs (20 atoms, 8 k-points, cell with vacuum): 21 to 47 s each on 16 vCPUs, summing to 96 s.", "Together these used 3.7 vCPU-hours.", "These runs were for 3 cuts of its faces together."]}}